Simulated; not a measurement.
{"series": "A molecule breaks one of a surface atom's bonds (the etchant: HF; the proton's relay: none; the surface: Si(100)-(2×1), with one H on each dimer atom; the site: 1; the atom's end groups: F; the atom's bonds to the solid: 3; the dopant: P; the kind of bond: one to the solid)", "what_changes": "the bond", "about": "These values are gathered from the members' own records, and the series may have further members that aren't given here. A pair of members is compared in the methods that have both. The methods disagree on it if two put it in opposite orders, each by more than any stated margin, and it's otherwise too close to tell if one is within that margin. Signs are counted likewise. A percentage is null where the mean size is within the margin. Agreement between methods doesn't show that they're right.", "quantities": [{"quantity": "the barrier from the lowest earlier minimum on the surface to the saddle, in eV", "methods_and_checks": ["Plane-wave PAW DFT on slabs in VASP 6.6.1, with no zero-point terms. A learned potential proposed the structures, r²SCAN+rVV10 converged them, and any other method is a single point on those. Where 17 saddles from the same search were set against experiments, mostly for small molecules on silicon and metals, r²SCAN+rVV10's energy from the gas was off by 0.38 eV on average (70% of their mean size), and too low in 16. Against seven measured activation energies of eliminations from silanes, halodisilanes and germanes in the gas, r²SCAN+rVV10 with zero-point terms was off by 0.18 eV on average (8%), and missed our mark on the changes between like reactions (0.28 eV off, or about 100% of their mean size). On those molecules ωB97M-V (7%) and CCSD(T) (5%) met our marks. The highest step of one atom's removal didn't predict the measured activation energies of eight whole etches of Si and SiO₂, and missed our mark. Three of those, all by halogens or their atoms, had a stage for which no path to a stable product was found, and the other five were off by 0.8 eV on average (about 80%). These checks, and any counts of repeated searches, are from calculations in our DFT code, another code. The quickest 26 of 28 steps that were searched afresh in both codes had the same sort of outcome, though in one a search found only a part of the path. Their r²SCAN+rVV10 barriers and other energies differed by a mean 0.018 eV (under 2%), and by at most 0.05 eV but for two reaction energies (0.13 and 0.28 eV), whose searches probably found different products. The other 2 weren't compared. RPBE has no dispersion term, so can put a state that dispersion binds, as it does a large adsorbed molecule, far too high. The methods' agreement is therefore also counted without it."], "members": [{"member": "to *Si (a back bond)", "note": "Its own record lists a doubt.", "r²SCAN+rVV10": 1.57, "HSE06-D3(BJ)": 1.76, "rev-vdW-DF2": 1.5, "RPBE": 1.62}, {"member": "to *SiH (a dimer bond)", "note": "Its own record lists a doubt.", "r²SCAN+rVV10": 1.47, "HSE06-D3(BJ)": 1.59, "rev-vdW-DF2": 1.41, "RPBE": 1.5}], "agreement": {"margin": 0.03, "all methods but RPBE": {"on_each_member's_sign": {"agree": 2, "disagree": 0}, "on_each_pair's_order": {"agree": 1, "disagree": 0}}, "all methods": {"on_each_member's_sign": {"agree": 2, "disagree": 0}, "on_each_pair's_order": {"agree": 1, "disagree": 0}}, "HSE06-D3(BJ) against r²SCAN+rVV10": {"on_each_member's_sign": {"agree": 2, "disagree": 0}, "on_each_pair's_order": {"agree": 1, "disagree": 0}, "mean_difference": 0.155, "mean_absolute_difference_as_percent_of_the_mean_size": 10.2, "mean_absolute_difference_in_changes_between_members_as_percent_of_their_mean_size": 70.0}, "rev-vdW-DF2 against r²SCAN+rVV10": {"on_each_member's_sign": {"agree": 2, "disagree": 0}, "on_each_pair's_order": {"agree": 1, "disagree": 0}, "mean_difference": -0.065, "mean_absolute_difference_as_percent_of_the_mean_size": 4.3, "mean_absolute_difference_in_changes_between_members_as_percent_of_their_mean_size": 10.0}, "RPBE against r²SCAN+rVV10": {"on_each_member's_sign": {"agree": 2, "disagree": 0}, "on_each_pair's_order": {"agree": 1, "disagree": 0}, "mean_difference": 0.04, "mean_absolute_difference_as_percent_of_the_mean_size": 2.6, "mean_absolute_difference_in_changes_between_members_as_percent_of_their_mean_size": 20.0}}}, {"quantity": "the largest rise on the whole way from the reactants to the products, any desorption included, in eV", "methods_and_checks": ["Plane-wave PAW DFT on slabs in VASP 6.6.1, with no zero-point terms. A learned potential proposed the structures, r²SCAN+rVV10 converged them, and any other method is a single point on those. Where 17 saddles from the same search were set against experiments, mostly for small molecules on silicon and metals, r²SCAN+rVV10's energy from the gas was off by 0.38 eV on average (70% of their mean size), and too low in 16. Against seven measured activation energies of eliminations from silanes, halodisilanes and germanes in the gas, r²SCAN+rVV10 with zero-point terms was off by 0.18 eV on average (8%), and missed our mark on the changes between like reactions (0.28 eV off, or about 100% of their mean size). On those molecules ωB97M-V (7%) and CCSD(T) (5%) met our marks. The highest step of one atom's removal didn't predict the measured activation energies of eight whole etches of Si and SiO₂, and missed our mark. Three of those, all by halogens or their atoms, had a stage for which no path to a stable product was found, and the other five were off by 0.8 eV on average (about 80%). These checks, and any counts of repeated searches, are from calculations in our DFT code, another code. The quickest 26 of 28 steps that were searched afresh in both codes had the same sort of outcome, though in one a search found only a part of the path. Their r²SCAN+rVV10 barriers and other energies differed by a mean 0.018 eV (under 2%), and by at most 0.05 eV but for two reaction energies (0.13 and 0.28 eV), whose searches probably found different products. The other 2 weren't compared. RPBE has no dispersion term, so can put a state that dispersion binds, as it does a large adsorbed molecule, far too high. The methods' agreement is therefore also counted without it."], "members": [{"member": "to *Si (a back bond)", "note": "Its own record lists a doubt.", "r²SCAN+rVV10": 1.57, "HSE06-D3(BJ)": 1.76, "rev-vdW-DF2": 1.5, "RPBE": 1.62}, {"member": "to *SiH (a dimer bond)", "note": "Its own record lists a doubt.", "r²SCAN+rVV10": 1.47, "HSE06-D3(BJ)": 1.59, "rev-vdW-DF2": 1.41, "RPBE": 1.5}], "agreement": {"margin": 0.03, "all methods but RPBE": {"on_each_member's_sign": {"agree": 2, "disagree": 0}, "on_each_pair's_order": {"agree": 1, "disagree": 0}}, "all methods": {"on_each_member's_sign": {"agree": 2, "disagree": 0}, "on_each_pair's_order": {"agree": 1, "disagree": 0}}, "HSE06-D3(BJ) against r²SCAN+rVV10": {"on_each_member's_sign": {"agree": 2, "disagree": 0}, "on_each_pair's_order": {"agree": 1, "disagree": 0}, "mean_difference": 0.155, "mean_absolute_difference_as_percent_of_the_mean_size": 10.2, "mean_absolute_difference_in_changes_between_members_as_percent_of_their_mean_size": 70.0}, "rev-vdW-DF2 against r²SCAN+rVV10": {"on_each_member's_sign": {"agree": 2, "disagree": 0}, "on_each_pair's_order": {"agree": 1, "disagree": 0}, "mean_difference": -0.065, "mean_absolute_difference_as_percent_of_the_mean_size": 4.3, "mean_absolute_difference_in_changes_between_members_as_percent_of_their_mean_size": 10.0}, "RPBE against r²SCAN+rVV10": {"on_each_member's_sign": {"agree": 2, "disagree": 0}, "on_each_pair's_order": {"agree": 1, "disagree": 0}, "mean_difference": 0.04, "mean_absolute_difference_as_percent_of_the_mean_size": 2.6, "mean_absolute_difference_in_changes_between_members_as_percent_of_their_mean_size": 20.0}}}, {"quantity": "the saddle's energy from the gas, in eV", "methods_and_checks": ["Plane-wave PAW DFT on slabs in VASP 6.6.1, with no zero-point terms. A learned potential proposed the structures, r²SCAN+rVV10 converged them, and any other method is a single point on those. Where 17 saddles from the same search were set against experiments, mostly for small molecules on silicon and metals, r²SCAN+rVV10's energy from the gas was off by 0.38 eV on average (70% of their mean size), and too low in 16. Against seven measured activation energies of eliminations from silanes, halodisilanes and germanes in the gas, r²SCAN+rVV10 with zero-point terms was off by 0.18 eV on average (8%), and missed our mark on the changes between like reactions (0.28 eV off, or about 100% of their mean size). On those molecules ωB97M-V (7%) and CCSD(T) (5%) met our marks. The highest step of one atom's removal didn't predict the measured activation energies of eight whole etches of Si and SiO₂, and missed our mark. Three of those, all by halogens or their atoms, had a stage for which no path to a stable product was found, and the other five were off by 0.8 eV on average (about 80%). These checks, and any counts of repeated searches, are from calculations in our DFT code, another code. The quickest 26 of 28 steps that were searched afresh in both codes had the same sort of outcome, though in one a search found only a part of the path. Their r²SCAN+rVV10 barriers and other energies differed by a mean 0.018 eV (under 2%), and by at most 0.05 eV but for two reaction energies (0.13 and 0.28 eV), whose searches probably found different products. The other 2 weren't compared. RPBE has no dispersion term, so can put a state that dispersion binds, as it does a large adsorbed molecule, far too high. The methods' agreement is therefore also counted without it."], "members": [{"member": "to *Si (a back bond)", "note": "Its own record lists a doubt.", "r²SCAN+rVV10": 1.16, "HSE06-D3(BJ)": 1.42, "rev-vdW-DF2": 1.14, "RPBE": 1.56}, {"member": "to *SiH (a dimer bond)", "note": "Its own record lists a doubt.", "r²SCAN+rVV10": 1.08, "HSE06-D3(BJ)": 1.26, "rev-vdW-DF2": 1.06, "RPBE": 1.44}], "agreement": {"margin": 0.03, "all methods but RPBE": {"on_each_member's_sign": {"agree": 2, "disagree": 0}, "on_each_pair's_order": {"agree": 1, "disagree": 0}}, "all methods": {"on_each_member's_sign": {"agree": 2, "disagree": 0}, "on_each_pair's_order": {"agree": 1, "disagree": 0}}, "HSE06-D3(BJ) against r²SCAN+rVV10": {"on_each_member's_sign": {"agree": 2, "disagree": 0}, "on_each_pair's_order": {"agree": 1, "disagree": 0}, "mean_difference": 0.22, "mean_absolute_difference_as_percent_of_the_mean_size": 19.6, "mean_absolute_difference_in_changes_between_members_as_percent_of_their_mean_size": 100.0}, "rev-vdW-DF2 against r²SCAN+rVV10": {"on_each_member's_sign": {"agree": 2, "disagree": 0}, "on_each_pair's_order": {"agree": 1, "disagree": 0}, "mean_difference": -0.02, "mean_absolute_difference_as_percent_of_the_mean_size": 1.8, "mean_absolute_difference_in_changes_between_members_as_percent_of_their_mean_size": 0.0}, "RPBE against r²SCAN+rVV10": {"on_each_member's_sign": {"agree": 2, "disagree": 0}, "on_each_pair's_order": {"agree": 1, "disagree": 0}, "mean_difference": 0.38, "mean_absolute_difference_as_percent_of_the_mean_size": 33.9, "mean_absolute_difference_in_changes_between_members_as_percent_of_their_mean_size": 50.0}}}, {"quantity": "the adsorption energy, in eV", "methods_and_checks": ["Plane-wave PAW DFT on slabs in VASP 6.6.1, with no zero-point terms. A learned potential proposed the structures, r²SCAN+rVV10 converged them, and any other method is a single point on those. Where 17 saddles from the same search were set against experiments, mostly for small molecules on silicon and metals, r²SCAN+rVV10's energy from the gas was off by 0.38 eV on average (70% of their mean size), and too low in 16. Against seven measured activation energies of eliminations from silanes, halodisilanes and germanes in the gas, r²SCAN+rVV10 with zero-point terms was off by 0.18 eV on average (8%), and missed our mark on the changes between like reactions (0.28 eV off, or about 100% of their mean size). On those molecules ωB97M-V (7%) and CCSD(T) (5%) met our marks. The highest step of one atom's removal didn't predict the measured activation energies of eight whole etches of Si and SiO₂, and missed our mark. Three of those, all by halogens or their atoms, had a stage for which no path to a stable product was found, and the other five were off by 0.8 eV on average (about 80%). These checks, and any counts of repeated searches, are from calculations in our DFT code, another code. The quickest 26 of 28 steps that were searched afresh in both codes had the same sort of outcome, though in one a search found only a part of the path. Their r²SCAN+rVV10 barriers and other energies differed by a mean 0.018 eV (under 2%), and by at most 0.05 eV but for two reaction energies (0.13 and 0.28 eV), whose searches probably found different products. The other 2 weren't compared. RPBE has no dispersion term, so can put a state that dispersion binds, as it does a large adsorbed molecule, far too high. The methods' agreement is therefore also counted without it."], "members": [{"member": "to *Si (a back bond)", "note": "Its own record lists a doubt.", "r²SCAN+rVV10": -0.41, "HSE06-D3(BJ)": -0.34, "rev-vdW-DF2": -0.36, "RPBE": -0.05}, {"member": "to *SiH (a dimer bond)", "note": "Its own record lists a doubt.", "r²SCAN+rVV10": -0.39, "HSE06-D3(BJ)": -0.33, "rev-vdW-DF2": -0.35, "RPBE": -0.06}], "agreement": {"margin": 0.03, "all methods but RPBE": {"on_each_member's_sign": {"agree": 2, "disagree": 0}, "on_each_pair's_order": {"agree": 0, "disagree": 0, "too_close_to_tell": 1}}, "all methods": {"on_each_member's_sign": {"agree": 2, "disagree": 0}, "on_each_pair's_order": {"agree": 0, "disagree": 0, "too_close_to_tell": 1}}, "HSE06-D3(BJ) against r²SCAN+rVV10": {"on_each_member's_sign": {"agree": 2, "disagree": 0}, "on_each_pair's_order": {"agree": 0, "disagree": 0, "too_close_to_tell": 1}, "mean_difference": 0.065, "mean_absolute_difference_as_percent_of_the_mean_size": 16.2, "mean_absolute_difference_in_changes_between_members_as_percent_of_their_mean_size": null}, "rev-vdW-DF2 against r²SCAN+rVV10": {"on_each_member's_sign": {"agree": 2, "disagree": 0}, "on_each_pair's_order": {"agree": 0, "disagree": 0, "too_close_to_tell": 1}, "mean_difference": 0.045, "mean_absolute_difference_as_percent_of_the_mean_size": 11.3, "mean_absolute_difference_in_changes_between_members_as_percent_of_their_mean_size": null}, "RPBE against r²SCAN+rVV10": {"on_each_member's_sign": {"agree": 2, "disagree": 0}, "on_each_pair's_order": {"agree": 0, "disagree": 0, "too_close_to_tell": 1}, "mean_difference": 0.345, "mean_absolute_difference_as_percent_of_the_mean_size": 86.2, "mean_absolute_difference_in_changes_between_members_as_percent_of_their_mean_size": null}}}, {"quantity": "the reaction energy, in eV", "methods_and_checks": ["Plane-wave PAW DFT on slabs in VASP 6.6.1, with no zero-point terms. A learned potential proposed the structures, r²SCAN+rVV10 converged them, and any other method is a single point on those. Where 17 saddles from the same search were set against experiments, mostly for small molecules on silicon and metals, r²SCAN+rVV10's energy from the gas was off by 0.38 eV on average (70% of their mean size), and too low in 16. Against seven measured activation energies of eliminations from silanes, halodisilanes and germanes in the gas, r²SCAN+rVV10 with zero-point terms was off by 0.18 eV on average (8%), and missed our mark on the changes between like reactions (0.28 eV off, or about 100% of their mean size). On those molecules ωB97M-V (7%) and CCSD(T) (5%) met our marks. The highest step of one atom's removal didn't predict the measured activation energies of eight whole etches of Si and SiO₂, and missed our mark. Three of those, all by halogens or their atoms, had a stage for which no path to a stable product was found, and the other five were off by 0.8 eV on average (about 80%). These checks, and any counts of repeated searches, are from calculations in our DFT code, another code. The quickest 26 of 28 steps that were searched afresh in both codes had the same sort of outcome, though in one a search found only a part of the path. Their r²SCAN+rVV10 barriers and other energies differed by a mean 0.018 eV (under 2%), and by at most 0.05 eV but for two reaction energies (0.13 and 0.28 eV), whose searches probably found different products. The other 2 weren't compared. RPBE has no dispersion term, so can put a state that dispersion binds, as it does a large adsorbed molecule, far too high. The methods' agreement is therefore also counted without it."], "members": [{"member": "to *Si (a back bond)", "note": "Its own record lists a doubt. It's to the lowest product found, which is at another bond or site than the path. The path's own is -0.70 eV in r²SCAN+rVV10.", "r²SCAN+rVV10": -0.88, "HSE06-D3(BJ)": -0.65, "rev-vdW-DF2": -0.74, "RPBE": -0.36}, {"member": "to *SiH (a dimer bond)", "note": "Its own record lists a doubt.", "r²SCAN+rVV10": -1.41, "HSE06-D3(BJ)": -1.2, "rev-vdW-DF2": -1.25, "RPBE": -0.81}], "agreement": {"margin": 0.03, "all methods but RPBE": {"on_each_member's_sign": {"agree": 2, "disagree": 0}, "on_each_pair's_order": {"agree": 1, "disagree": 0}}, "all methods": {"on_each_member's_sign": {"agree": 2, "disagree": 0}, "on_each_pair's_order": {"agree": 1, "disagree": 0}}, "HSE06-D3(BJ) against r²SCAN+rVV10": {"on_each_member's_sign": {"agree": 2, "disagree": 0}, "on_each_pair's_order": {"agree": 1, "disagree": 0}, "mean_difference": 0.22, "mean_absolute_difference_as_percent_of_the_mean_size": 19.2, "mean_absolute_difference_in_changes_between_members_as_percent_of_their_mean_size": 3.8}, "rev-vdW-DF2 against r²SCAN+rVV10": {"on_each_member's_sign": {"agree": 2, "disagree": 0}, "on_each_pair's_order": {"agree": 1, "disagree": 0}, "mean_difference": 0.15, "mean_absolute_difference_as_percent_of_the_mean_size": 13.1, "mean_absolute_difference_in_changes_between_members_as_percent_of_their_mean_size": 3.8}, "RPBE against r²SCAN+rVV10": {"on_each_member's_sign": {"agree": 2, "disagree": 0}, "on_each_pair's_order": {"agree": 1, "disagree": 0}, "mean_difference": 0.56, "mean_absolute_difference_as_percent_of_the_mean_size": 48.9, "mean_absolute_difference_in_changes_between_members_as_percent_of_their_mean_size": 15.1}}}]}